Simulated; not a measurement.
{"formula": "CsMnO2", "space_group": "C2/c", "property": "refractive index and optical absorption", "method": {"name": "r²SCAN+U by independent particles, moved to HSE06's gap, without excitons, local fields, phonons or spin–orbit coupling", "program": "dft", "known_error": "We have no test on magnets, and in our tests on 54 other crystals with direct gaps over 1.2 eV, it missed the refractive index measured below the gap by 3% on average."}, "notes": ["In a magnet one shift for all transitions is crude, and those within an ion's own shell, which colour many such crystals, are missing.", "The onsets share the error of HSE06's gap. In our tests on 44 magnetic insulators of 3d metals, HSE06 missed the measured gap, mostly an edge of absorption, by 0.7 eV on average, and was usually too wide.", "The remaining notes are on the crystal's structure and ground state.", "In our tests on oxides, the gap in r²SCAN with a U missed measured ones by 0.5 eV on average, and was about as often too wide as too narrow.", "r²SCAN+U can choose the wrong magnetic order, or give one to a crystal that really has none."], "caution": "The crystal's structure or ground state is in some doubt; see the notes after the results.", "structure": {"cell": {"a": 6.773, "b": 10.038, "c": 5.56, "beta": 93.77}, "sites": [["Cs", "4e", 0, 0.1499, 0.25], ["Mn", "4e", 0, 0.5017, 0.25], ["O", "8f", 0.185, 0.4786, 0.0155]], "relaxed_in": "r²SCAN+U (U = 1.7 eV on Mn)", "starting_structure": "a calculated one from the Open Quantum Materials Database"}, "values": {"refractive_index_at_long_wavelengths": 1.75, "electronic_permittivity": 3.07, "refractive_index_at_589_nm": 1.8, "refractive_index_at_589_nm_by_polarisation": {"along b": 1.64, "perpendicular to the bc plane": 1.81, "along c": 1.93}, "birefringence_at_long_wavelengths": 0.253, "birefringence_at_589_nm": 0.291, "abbe_number": 23, "onset_of_direct_absorption_at_1_per_μm_eV": 4.11, "onset_above_band_gap_eV": 0.38, "onset_of_direct_absorption_at_10_per_μm_eV": 4.46, "direct_absorption_at_589_nm_per_μm": 0, "efficiency_of_an_ideal_solar_cell_0.5_μm_thick_by_direct_absorption_percent": 0.0}, "ground_state": {"method": "r²SCAN+U", "program": "dft", "energy_above_hull_meV_per_atom": 59, "magnetic_order": "antiferromagnetic"}, "notes_on_the_results": {"notes": ["Every transition is moved up by 0.95 eV, which makes the least direct gap 3.79 eV, as in HSE06. The band gap in HSE06 is 3.74 eV, and without phonons nothing is absorbed between the two.", "The transition across r²SCAN+U's least direct gap is weak: its Kane energy 2|p|²/m is 0.07 eV, as a mean over polarisations. That is summed over the 2 transitions within about 0.03 eV of the lowest. The first transition at that point whose mean Kane energy is 1 eV or more lies 1.94 eV higher.", "Direct absorption that is under 1 per μm, but can still matter in a thick piece, begins at the least direct gap of 3.79 eV.", "Some polarisation reaches 1 per μm at 4.06 eV, and at 4.20 eV all of them do, a spread of 0.14 eV. The first polarisation lies at 20° from a and the last at 20° from c, 87° apart.", "Up to 11 eV, the mean ε₂, smoothed by 0.1 eV, has 5 peaks, of which the lowest in energy and the most prominent are 1.2 at 4.5 eV, 3.7 at 5.6 eV, 3.6 at 6.1 eV and 3.8 at 7.6 eV.", "The remaining notes are on the crystal's structure and ground state.", "The crystal lies 59 meV per atom above another structure of this formula, one built by analogy with a form of RbMnO₂, in space group P-1."]}, "run_times": {"this_property": ["HSE06 single point with band energies (16 atoms, 24 k-points, bands at 5 k-points, spin-polarised): 41 s on 16 vCPUs (Intel Xeon).", "r²SCAN+U single point with independent-particle optics (16 atoms, 108 k-points, 162 bands, k·p interpolation between the k-points, spin-polarised): 2.5 min on 16 vCPUs (Intel Xeon).", "r²SCAN+U single point with independent-particle optics (16 atoms, 108 k-points, 1 k-point for the optics, 52 empty bands, spin-polarised): 74 s on 16 vCPUs (Intel Xeon).", "Together these used 71 vCPU-minutes."]}}